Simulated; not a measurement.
{"formula": "Au4Ga4Sn3", "space_group": "Immm", "property": "electric field gradients and quadrupole couplings", "method": {"name": "r²SCAN", "program": "dft", "known_error": "These runs use's own PAW data, which differ from the ground state's."}, "notes": ["The gradients are for atoms at rest. Vzz is the tensor's principal value of largest size. A coupling is the size of eQVzz/h, for the isotope's tabulated quadrupole moment Q (Stone, IAEA, INDC(NDS)-0833, 2021). A site's number counts its element's sites in the structure's order.", "Spin–orbit coupling is left out, which can move the gradients at and beside Au and Sn. In our tests it moved some heavy elements' by next to nothing, and Bi's in Bi₂Se₃ by over half.", "The remaining notes are on the crystal's structure and ground state.", "r²SCAN puts grey tin, the reference for Sn, about 0.1 eV per atom too far below white tin, the metal (against the real difference in Mehl et al., arXiv:2010.07168). So a metal's formation energy can be about 0.1 eV too high for each Sn atom, as our fit to measured intermetallics also finds, with a wide scatter. That changes its energy above the hull only where elemental Sn is a competing phase."], "caution": "Some of these results are doubtful; see the notes after them.", "values": {"sites": {"Au1": {"Vzz_1e21_V_per_m2": -15.0, "asymmetry": 0.4, "Vzz_axis": "along c (towards a neighbouring Ga)", "isotope": "197Au", "quadrupole_coupling_size_MHz": 198, "highest_NQR_line_MHz": 101}, "Au2": {"Vzz_1e21_V_per_m2": -17.4, "asymmetry": 0.69, "Vzz_axis": "along b", "isotope": "197Au", "quadrupole_coupling_size_MHz": 230, "highest_NQR_line_MHz": 124}, "Ga": {"Vzz_1e21_V_per_m2": -2.55, "asymmetry": 0.15, "isotope": "69Ga", "quadrupole_coupling_size_MHz": 10.6, "highest_NQR_line_MHz": 5.3}, "Sn1": {"Vzz_1e21_V_per_m2": 11.2, "asymmetry": 0.24}, "Sn2": {"Vzz_1e21_V_per_m2": 3.0, "asymmetry": 0.14}}}, "structure": {"cell": {"a": 3.86, "b": 8.04, "c": 14.372}, "sites": [["Au", "4g", 0, 0.2245, 0], ["Au", "4i", 0, 0, 0.2793], ["Ga", "8l", 0, 0.2909, 0.1767], ["Sn", "2c", 0.5, 0.5, 0], ["Sn", "4j", 0.5, 0, 0.1059]], "relaxed_in": "r²SCAN", "starting_structure": "a calculated one from the Alexandria database"}, "ground_state": {"method": "r²SCAN", "program": "dft", "energy_above_hull_meV_per_atom": 101, "magnetic_order": "none"}, "notes_on_the_results": {"notes": ["By Löwdin's projections in the DFT code, Au1's d orbitals hold 9.59 electrons, and dxy + dx²−y² − (dxz + dyz)/2 − dz² is +0.07, with z along the axis of Vzz; Au2's d orbitals hold 9.55 electrons, and dxy + dx²−y² − (dxz + dyz)/2 − dz² is +0.05, with z along the axis of Vzz. These counts move charge from anions to cations, so they compare only between sites with like neighbours, and to about 0.03 electron. A positive imbalance makes Vzz more positive, but uneven p orbitals, which aren't counted, often outweigh it.", "The gradient at Au1 and Au2 is less sure than the known error says. Those of linear gold(I) were 11 to 38% too small, and those of square-planar gold(III) up to 1.9 mm/s off, most of all where the measured one is near zero.", "At Ga, Sn1 and Sn2, a coarser mesh of k-points may change the gradient by up to a quarter, or by 0.04 × 10²¹ V/m² where it is small."]}, "run_times": {"this_property": ["r²SCAN single point with electric field gradients (11 atoms, 1,080 k-points): 51 s on 4 vCPUs (Intel Xeon).", "r²SCAN single point with electric field gradients on a coarser k-mesh as a check (11 atoms, 400 k-points): 26 s on 4 vCPUs (Intel Xeon).", "r²SCAN single point (11 atoms, 400 k-points): 77 s on 4 vCPUs (AMD EPYC).", "Together these used 10 vCPU-minutes."]}}